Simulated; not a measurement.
{"formula": "La3CuSiS7", "space_group": "P6_3", "property": "shifts of the vibrations at Γ with pressure", "method": {"name": "harmonic modes at Γ, from force constants by perturbation theory in r²SCAN, in cells with 2% less and more volume, with the shape and atoms relaxed", "program": "The DFT code, with our own scripts for the modes and their slopes", "known_error": "In our tests on 14 insulators without moments, half of 62 measured slopes, all under 10 cm⁻¹ per GPa, were met within 0.4, and nine in ten within 1.1."}, "notes": ["A Grüneisen parameter is −d ln ν/d ln V, and a slope is that times the frequency over the bulk modulus, both at zero pressure and 0 K.", "In our tests, two codes' Grüneisen parameters differed by up to 0.15 for lines above 170 cm⁻¹, and mostly by up to 0.4 for those from 90 to 150, and none under 90 was compared. For a line near 90 cm⁻¹ that pressure softens fast, they were −5.9 and −4.4.", "Polar modes are taken at their transverse frequencies.", "The remaining notes are on the crystal's structure and ground state.", "r²SCAN puts Cu's and Ag's filled d levels too high, so such a compound's gap is typically 0.6 to 1.1 eV too narrow, and can close."], "structure": {"cell": {"a": 10.358, "c": 5.851}, "sites": [["La", "6c", 0.1233, 0.3568, 0], ["Cu", "2a", 0, 0, 0.0223], ["Si", "2b", "1/3", "2/3", 0.4138], ["S", "2b", "1/3", "2/3", 0.7732], ["S", "6c", 0.0843, 0.2466, 0.5135], ["S", "6c", 0.1161, 0.5899, 0.2752]], "relaxed_in": "r²SCAN", "starting_structure": "a calculated one from the Materials Project"}, "values": {"highest_mode_slope_cm-1_per_GPa": 4.8, "highest_mode_gruneisen_parameter": 0.58, "least_gruneisen_parameter_of_modes_from_50_cm-1": 0.49, "modes": [{"frequency_cm-1": 54, "symmetry": "A", "allowed_in": "Raman and infrared", "gruneisen_parameter": 1.6, "slope_cm-1_per_GPa": 1.3, "kinetic_energy_and_motion": "La 82%"}, {"frequency_cm-1": 73, "symmetry": "A", "allowed_in": "Raman and infrared", "gruneisen_parameter": 0.8, "slope_cm-1_per_GPa": 0.8, "kinetic_energy_and_motion": "Cu 76%"}, {"frequency_cm-1": 77, "symmetry": "E1", "allowed_in": "Raman and infrared", "gruneisen_parameter": 1.3, "slope_cm-1_per_GPa": 1.5, "kinetic_energy_and_motion": "La 90%"}, {"frequency_cm-1": 83, "symmetry": "E2", "allowed_in": "Raman", "gruneisen_parameter": 1.2, "slope_cm-1_per_GPa": 1.5, "kinetic_energy_and_motion": "La 84%"}, {"frequency_cm-1": 87, "symmetry": "B", "allowed_in": "neither Raman nor infrared", "gruneisen_parameter": 1.1, "slope_cm-1_per_GPa": 1.4, "kinetic_energy_and_motion": "Cu 65%, La 25%"}, {"frequency_cm-1": 90, "symmetry": "E2", "allowed_in": "Raman", "gruneisen_parameter": 1.6, "slope_cm-1_per_GPa": 2.1, "kinetic_energy_and_motion": "La 82%"}, {"frequency_cm-1": 90, "symmetry": "B", "allowed_in": "neither Raman nor infrared", "gruneisen_parameter": 1.7, "slope_cm-1_per_GPa": 2.3, "kinetic_energy_and_motion": "La 53%, Cu 33%"}, {"frequency_cm-1": 99, "symmetry": "B", "allowed_in": "neither Raman nor infrared", "gruneisen_parameter": 1.0, "slope_cm-1_per_GPa": 1.6, "kinetic_energy_and_motion": "La 89%"}, {"frequency_cm-1": 108, "symmetry": "E1", "allowed_in": "Raman and infrared", "gruneisen_parameter": 1.1, "slope_cm-1_per_GPa": 1.7, "kinetic_energy_and_motion": "La 66%, Cu 19%"}, {"frequency_cm-1": 112, "symmetry": "E2", "allowed_in": "Raman", "gruneisen_parameter": 0.9, "slope_cm-1_per_GPa": 1.5, "kinetic_energy_and_motion": "Cu 44%, S 28%, La 26%"}, {"frequency_cm-1": 117, "symmetry": "E2", "allowed_in": "Raman", "gruneisen_parameter": 1.3, "slope_cm-1_per_GPa": 2.3, "kinetic_energy_and_motion": "La 72%"}, {"frequency_cm-1": 126, "symmetry": "E1", "allowed_in": "Raman and infrared", "gruneisen_parameter": 1.1, "slope_cm-1_per_GPa": 2.1, "kinetic_energy_and_motion": "S 42%, Cu 36%"}, {"frequency_cm-1": 132, "symmetry": "A", "allowed_in": "Raman and infrared", "gruneisen_parameter": 1.5, "slope_cm-1_per_GPa": 3.0, "kinetic_energy_and_motion": "S 64%, La 24%"}, {"frequency_cm-1": 133, "symmetry": "B", "allowed_in": "neither Raman nor infrared", "gruneisen_parameter": 1.6, "slope_cm-1_per_GPa": 3.1, "kinetic_energy_and_motion": "La 86%"}, {"frequency_cm-1": 138, "symmetry": "E1", "allowed_in": "Raman and infrared", "gruneisen_parameter": 1.9, "slope_cm-1_per_GPa": 3.9, "kinetic_energy_and_motion": "S 43%, La 42%"}, {"frequency_cm-1": 142, "symmetry": "E2", "allowed_in": "Raman", "gruneisen_parameter": 2.2, "slope_cm-1_per_GPa": 4.8, "kinetic_energy_and_motion": "S 59%, La 20%, Si 17%"}, {"frequency_cm-1": 158, "symmetry": "B", "allowed_in": "neither Raman nor infrared", "gruneisen_parameter": 1.6, "slope_cm-1_per_GPa": 3.7, "kinetic_energy_and_motion": "S 57%, La 35%"}, {"frequency_cm-1": 160, "symmetry": "A", "allowed_in": "Raman and infrared", "gruneisen_parameter": 1.4, "slope_cm-1_per_GPa": 3.4, "kinetic_energy_and_motion": "La 76%, S 22%"}, {"frequency_cm-1": 167, "symmetry": "E1", "allowed_in": "Raman and infrared", "gruneisen_parameter": 2.2, "slope_cm-1_per_GPa": 5.5, "kinetic_energy_and_motion": "S 90%"}, {"frequency_cm-1": 167, "symmetry": "E2", "allowed_in": "Raman", "gruneisen_parameter": 1.6, "slope_cm-1_per_GPa": 4.2, "kinetic_energy_and_motion": "S 91%"}, {"frequency_cm-1": 174, "symmetry": "A", "allowed_in": "Raman and infrared", "gruneisen_parameter": 1.98, "slope_cm-1_per_GPa": 5.2, "kinetic_energy_and_motion": "S 63%, La 29%"}, {"frequency_cm-1": 180, "symmetry": "E1", "allowed_in": "Raman and infrared", "gruneisen_parameter": 2.16, "slope_cm-1_per_GPa": 5.9, "kinetic_energy_and_motion": "S 87%"}, {"frequency_cm-1": 200, "symmetry": "B", "allowed_in": "neither Raman nor infrared", "gruneisen_parameter": 1.62, "slope_cm-1_per_GPa": 4.9, "kinetic_energy_and_motion": "S 88%"}, {"frequency_cm-1": 205, "symmetry": "A", "allowed_in": "Raman and infrared", "gruneisen_parameter": 1.73, "slope_cm-1_per_GPa": 5.4, "kinetic_energy_and_motion": "S 85%"}, {"frequency_cm-1": 210, "symmetry": "E2", "allowed_in": "Raman", "gruneisen_parameter": 1.47, "slope_cm-1_per_GPa": 4.7, "kinetic_energy_and_motion": "S 99%"}, {"frequency_cm-1": 218, "symmetry": "E2", "allowed_in": "Raman", "gruneisen_parameter": 0.99, "slope_cm-1_per_GPa": 3.3, "kinetic_energy_and_motion": "S 91%"}, {"frequency_cm-1": 220, "symmetry": "E1", "allowed_in": "Raman and infrared", "gruneisen_parameter": 1.02, "slope_cm-1_per_GPa": 3.4, "kinetic_energy_and_motion": "S 92%"}, {"frequency_cm-1": 232, "symmetry": "A", "allowed_in": "Raman and infrared", "gruneisen_parameter": 1.71, "slope_cm-1_per_GPa": 6.0, "kinetic_energy_and_motion": "S 94%"}, {"frequency_cm-1": 236, "symmetry": "B", "allowed_in": "neither Raman nor infrared", "gruneisen_parameter": 1.28, "slope_cm-1_per_GPa": 4.6, "kinetic_energy_and_motion": "S 98%"}, {"frequency_cm-1": 251, "symmetry": "E1", "allowed_in": "Raman and infrared", "gruneisen_parameter": 1.05, "slope_cm-1_per_GPa": 4.0, "kinetic_energy_and_motion": "S 83%"}, {"frequency_cm-1": 253, "symmetry": "B", "allowed_in": "neither Raman nor infrared", "gruneisen_parameter": 1.43, "slope_cm-1_per_GPa": 5.5, "kinetic_energy_and_motion": "S 96%"}, {"frequency_cm-1": 260, "symmetry": "E2", "allowed_in": "Raman", "gruneisen_parameter": 1.04, "slope_cm-1_per_GPa": 4.1, "kinetic_energy_and_motion": "S 90%"}, {"frequency_cm-1": 276, "symmetry": "E2", "allowed_in": "Raman", "gruneisen_parameter": 1.14, "slope_cm-1_per_GPa": 4.7, "kinetic_energy_and_motion": "S 88%"}, {"frequency_cm-1": 278, "symmetry": "A", "allowed_in": "Raman and infrared", "gruneisen_parameter": 0.6, "slope_cm-1_per_GPa": 2.5, "kinetic_energy_and_motion": "S 86%"}, {"frequency_cm-1": 283, "symmetry": "B", "allowed_in": "neither Raman nor infrared", "gruneisen_parameter": 0.56, "slope_cm-1_per_GPa": 2.4, "kinetic_energy_and_motion": "S 97%; stretches Cu–S"}, {"frequency_cm-1": 289, "symmetry": "B", "allowed_in": "neither Raman nor infrared", "gruneisen_parameter": 0.85, "slope_cm-1_per_GPa": 3.7, "kinetic_energy_and_motion": "S 87%"}, {"frequency_cm-1": 291, "symmetry": "E1", "allowed_in": "Raman and infrared", "gruneisen_parameter": 0.98, "slope_cm-1_per_GPa": 4.3, "kinetic_energy_and_motion": "S 93%"}, {"frequency_cm-1": 298, "symmetry": "A", "allowed_in": "Raman and infrared", "gruneisen_parameter": 0.63, "slope_cm-1_per_GPa": 2.8, "kinetic_energy_and_motion": "S 96%; stretches Cu–S"}, {"frequency_cm-1": 310, "symmetry": "E2", "allowed_in": "Raman", "gruneisen_parameter": 0.85, "slope_cm-1_per_GPa": 4.0, "kinetic_energy_and_motion": "S 80%, Cu 18%; stretches Cu–S"}, {"frequency_cm-1": 311, "symmetry": "E1", "allowed_in": "Raman and infrared", "gruneisen_parameter": 0.89, "slope_cm-1_per_GPa": 4.2, "kinetic_energy_and_motion": "S 80%, Cu 19%; stretches Cu–S"}, {"frequency_cm-1": 394, "symmetry": "B", "allowed_in": "neither Raman nor infrared", "gruneisen_parameter": 0.5, "slope_cm-1_per_GPa": 2.9, "kinetic_energy_and_motion": "S 99%"}, {"frequency_cm-1": 395, "symmetry": "A", "allowed_in": "Raman and infrared", "gruneisen_parameter": 0.52, "slope_cm-1_per_GPa": 3.1, "kinetic_energy_and_motion": "S 100%"}, {"frequency_cm-1": 493, "symmetry": "E1", "allowed_in": "Raman and infrared", "gruneisen_parameter": 0.49, "slope_cm-1_per_GPa": 3.6, "kinetic_energy_and_motion": "Si 63%, S 37%; stretches Si–S"}, {"frequency_cm-1": 511, "symmetry": "E2", "allowed_in": "Raman", "gruneisen_parameter": 0.5, "slope_cm-1_per_GPa": 3.8, "kinetic_energy_and_motion": "Si 62%, S 38%; stretches Si–S"}, {"frequency_cm-1": 541, "symmetry": "A", "allowed_in": "Raman and infrared", "gruneisen_parameter": 0.6, "slope_cm-1_per_GPa": 4.9, "kinetic_energy_and_motion": "Si 62%, S 38%; stretches Si–S"}, {"frequency_cm-1": 547, "symmetry": "B", "allowed_in": "neither Raman nor infrared", "gruneisen_parameter": 0.58, "slope_cm-1_per_GPa": 4.8, "kinetic_energy_and_motion": "Si 63%, S 36%; stretches Si–S"}], "bulk_modulus_GPa": 66, "percent_change_of_axes_for_1_percent_of_volume": {"a": 0.32, "c": 0.36}}, "ground_state": {"method": "r²SCAN", "program": "dft", "energy_above_hull_meV_per_atom": 0, "magnetic_order": "none"}, "notes_on_the_results": {"notes": ["A separate calculation of its harmonic spectrum, by frozen waves, found no imaginary mode at its own wavevectors."]}, "run_times": {"this_property": ["r²SCAN relaxation in a fixed cell, 7 runs (24 atoms, 112 k-points): from 28 s (3 steps) to 48 s (5 steps) on 16 vCPUs (AMD EPYC), summing to 4.4 min.", "r²SCAN DFPT Γ-point phonons with their ground state, 3 runs (24 atoms, 45 k-points): 1.7 to 1.9 min each on 16 vCPUs (AMD EPYC), summing to 5.4 min.", "Together these used 2.6 vCPU-hours."]}}